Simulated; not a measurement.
{"formula": "La3Au2Zn2Ge4", "space_group": "Immm", "property": "Mössbauer parameters", "of": {"nucleus": "197Au"}, "method": {"name": "r²SCAN", "program": "dft", "known_error": "Those of linear gold(I) were 11 to 38% too small, and those of square-planar gold(III) up to 1.9 mm/s off, most of all where the measured one is near zero."}, "notes": ["Spin–orbit coupling is left out, which can move the gradients at and beside Au. In our tests it moved some heavy elements' by next to nothing, and Bi's in Bi₂Se₃ by over half.", "The line was fitted to shifts from −1.47 to +2.45 mm/s, so one outside that range may be further off."], "values": {"sites": {"Au": {"isomer_shift_mm_per_s": null, "quadrupole_splitting_mm_per_s": 2.83, "Vzz_1e21_V_per_m2": 26.4, "asymmetry": 0.28, "Vzz_axis": "along a"}}}, "structure": {"cell": {"a": 4.284, "b": 4.401, "c": 25.734}, "sites": [["La", "2a", 0, 0, 0], ["La", "4j", 0.5, 0, 0.3528], ["Au", "4j", 0.5, 0, 0.0961], ["Zn", "4i", 0, 0, 0.2504], ["Ge", "4i", 0, 0, 0.4514], ["Ge", "4j", 0.5, 0, 0.1949]], "relaxed_in": "r²SCAN", "starting_structure": "a calculated one from the Open Quantum Materials Database"}, "ground_state": {"method": "r²SCAN", "program": "dft", "energy_above_hull_meV_per_atom": 0, "magnetic_order": "none"}, "notes_on_the_results": {"notes": ["The parameters are for atoms at rest. Velocities are for the γ ray of 77.3 keV. The splitting has the sign of eQVzz, for the ground level's tabulated quadrupole moment Q of +547 mb (Stone, IAEA, INDC(NDS)-0833, 2021).", "At Au the isomer shift comes out as +4.03 mm/s.", "By Löwdin's projections in the DFT code, Au's d orbitals hold 9.54 electrons, and dxy + dx²−y² − (dxz + dyz)/2 − dz² is −0.06, with z along the axis of Vzz. These counts move charge from anions to cations, so they compare only between sites with like neighbours, and to about 0.03 electron. A positive imbalance makes Vzz more positive, but uneven p orbitals, which aren't counted, often outweigh it.", "The isomer shift is against a source in Pt, from the density at the nucleus by a straight line that is fitted to the measured shifts of 12 sites. It misses those by nearly a fifth of their range, so the shift isn't given as a value."]}, "run_times": {"this_property": ["r²SCAN single point with electric field gradients (11 atoms, 768 k-points): 64 s on 4 vCPUs (Intel Xeon).", "r²SCAN single point with electric field gradients on a coarser k-mesh as a check (11 atoms, 400 k-points): 36 s on 4 vCPUs (Intel Xeon).", "r²SCAN single point (11 atoms, 400 k-points): 18 s on 16 vCPUs (AMD EPYC).", "Together these used 11 vCPU-minutes."]}}